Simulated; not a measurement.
{"formula": "C32H20N4", "space_group": "P-1", "property": "electric field gradients and quadrupole couplings", "method": {"name": "r²SCAN+rVV10", "program": "dft", "known_error": "In our tests on 74 crystals, 83 quadrupole couplings of various elements lay typically 10% from the measured ones, and within 25% four times in five, though small ones can be far off."}, "notes": ["The gradients are for atoms at rest. Vzz is the tensor's principal value of largest size. A coupling is the size of eQVzz/h, for the isotope's tabulated quadrupole moment Q (Stone, IAEA, INDC(NDS)-0833, 2021). A site's number counts its element's sites in the structure's order.", "Our tests had no ²H, and no ¹⁴N in a molecule. Where water or a CH₃, NH₃ or NH₄ group turns, a measured coupling is an average, and can be far smaller."], "caution": "Some of these results are doubtful; see the notes after them.", "values": {"sites": {"C1": {"Vzz_1e21_V_per_m2": 2.74, "asymmetry": 0.21}, "C2": {"Vzz_1e21_V_per_m2": 2.94, "asymmetry": 0.12}, "C3": {"Vzz_1e21_V_per_m2": 2.92, "asymmetry": 0.22}, "C4": {"Vzz_1e21_V_per_m2": 3.03, "asymmetry": 0.22}, "C5": {"Vzz_1e21_V_per_m2": -3.72, "asymmetry": 0.04}, "C6": {"Vzz_1e21_V_per_m2": 2.46, "asymmetry": 0.21}, "C7": {"Vzz_1e21_V_per_m2": 2.22, "asymmetry": 0.67}, "C8": {"Vzz_1e21_V_per_m2": 2.97, "asymmetry": 0.17}, "C9": {"Vzz_1e21_V_per_m2": -1.81, "asymmetry": 0.06}, "C10": {"Vzz_1e21_V_per_m2": -1.22, "asymmetry": 0.89}, "C11": {"Vzz_1e21_V_per_m2": 2.3, "asymmetry": 0.9}, "C12": {"Vzz_1e21_V_per_m2": 2.67, "asymmetry": 0.2}, "C13": {"Vzz_1e21_V_per_m2": 2.48, "asymmetry": 0.26}, "C14": {"Vzz_1e21_V_per_m2": -3.05, "asymmetry": 0.21}, "C15": {"Vzz_1e21_V_per_m2": -2.1, "asymmetry": 0.84}, "C16": {"Vzz_1e21_V_per_m2": 2.99, "asymmetry": 0.23}, "H1": {"Vzz_1e21_V_per_m2": 2.87, "asymmetry": 0.06, "isotope": "2H", "quadrupole_coupling_size_MHz": 0.198, "highest_NQR_line_MHz": 0.152}, "H2": {"Vzz_1e21_V_per_m2": 2.94, "asymmetry": 0.07, "isotope": "2H", "quadrupole_coupling_size_MHz": 0.203, "highest_NQR_line_MHz": 0.156}, "H3": {"Vzz_1e21_V_per_m2": 2.87, "asymmetry": 0.07, "isotope": "2H", "quadrupole_coupling_size_MHz": 0.199, "highest_NQR_line_MHz": 0.153}, "H4": {"Vzz_1e21_V_per_m2": 2.95, "asymmetry": 0.07, "isotope": "2H", "quadrupole_coupling_size_MHz": 0.204, "highest_NQR_line_MHz": 0.156}, "H5": {"Vzz_1e21_V_per_m2": 2.86, "asymmetry": 0.08, "isotope": "2H", "quadrupole_coupling_size_MHz": 0.198, "highest_NQR_line_MHz": 0.152}, "H6": {"Vzz_1e21_V_per_m2": 2.91, "asymmetry": 0.07, "isotope": "2H", "quadrupole_coupling_size_MHz": 0.201, "highest_NQR_line_MHz": 0.154}, "H7": {"Vzz_1e21_V_per_m2": 2.89, "asymmetry": 0.08, "isotope": "2H", "quadrupole_coupling_size_MHz": 0.199, "highest_NQR_line_MHz": 0.154}, "H8": {"Vzz_1e21_V_per_m2": 2.91, "asymmetry": 0.06, "isotope": "2H", "quadrupole_coupling_size_MHz": 0.201, "highest_NQR_line_MHz": 0.154}, "H9": {"Vzz_1e21_V_per_m2": 2.85, "asymmetry": 0.07, "isotope": "2H", "quadrupole_coupling_size_MHz": 0.197, "highest_NQR_line_MHz": 0.151}, "H10": {"Vzz_1e21_V_per_m2": 2.86, "asymmetry": 0.07, "isotope": "2H", "quadrupole_coupling_size_MHz": 0.198, "highest_NQR_line_MHz": 0.152}, "N1": {"Vzz_1e21_V_per_m2": -7.8, "asymmetry": 0.19, "Vzz_axis": "towards a neighbouring C", "isotope": "14N", "quadrupole_coupling_size_MHz": 3.86, "highest_NQR_line_MHz": 3.07}, "N2": {"Vzz_1e21_V_per_m2": -7.58, "asymmetry": 0.05, "Vzz_axis": "at 89° to its shortest bond (to C)", "isotope": "14N", "quadrupole_coupling_size_MHz": 3.74, "highest_NQR_line_MHz": 2.86}}}, "structure": {"cell": {"a": 6.617, "b": 7.765, "c": 12.106, "alpha": 90.41, "beta": 103.18, "gamma": 113.66}, "sites": [["C", "2i", 0.0004, 0.3064, 0.1569], ["C", "2i", 0.0353, 0.254, 0.9672], ["C", "2i", 0.0958, 0.738, 0.9597], ["C", "2i", 0.1378, 0.9038, 0.5994], ["C", "2i", 0.2042, 0.2076, 0.6914], ["C", "2i", 0.2145, 0.769, 0.5782], ["C", "2i", 0.2304, 0.3431, 0.2027], ["C", "2i", 0.2638, 0.2914, 0.0115], ["C", "2i", 0.283, 0.0669, 0.6743], ["C", "2i", 0.2919, 0.5263, 0.3899], ["C", "2i", 0.3283, 0.3987, 0.3251], ["C", "2i", 0.3617, 0.336, 0.1281], ["C", "2i", 0.4188, 0.0447, 0.2926], ["C", "2i", 0.4356, 0.7925, 0.6321], ["C", "2i", 0.4378, 0.5538, 0.4996], ["C", "2i", 0.4948, 0.9091, 0.2713], ["H", "2i", 0.0362, 0.1191, 0.4403], ["H", "2i", 0.0361, 0.7765, 0.1241], ["H", "2i", 0.1015, 0.6867, 0.7861], ["H", "2i", 0.0999, 0.643, 0.5212], ["H", "2i", 0.177, 0.5911, 0.3568], ["H", "2i", 0.274, 0.7659, 0.9934], ["H", "2i", 0.2461, 0.0241, 0.2523], ["H", "2i", 0.3675, 0.2897, 0.9543], ["H", "2i", 0.3817, 0.7814, 0.2147], ["H", "2i", 0.4584, 0.6291, 0.8385], ["N", "2i", 0.1343, 0.32, 0.7021], ["N", "2i", 0.4928, 0.3465, 0.3933]], "relaxed_in": "r²SCAN+rVV10", "starting_structure": "a measured one from the Crystallography Open Database"}, "ground_state": {"method": "r²SCAN+rVV10", "program": "dft", "energy_above_hull_meV_per_atom": 234, "magnetic_order": "none"}, "notes_on_the_results": {"notes": ["By Löwdin's projections, N1's p orbital along the axis of Vzz holds 1.49 electrons, and the two across it 1.12 each on average; N2's p orbital along the axis of Vzz holds 1.53 electrons, and the two across it 1.18 each on average. These counts move charge from anions to cations, so they compare only between sites with like neighbours, and to about 0.03 electron. In our tests such counts followed large changes of a gradient, but not always those of about 10%.", "Where the asymmetry is near 1, Vzz's sign and axis say little.", "The remaining notes are on the crystal's structure and ground state.", "In our tests on crystals of molecules, so narrow a gap in r²SCAN+rVV10 was typically 25 to 40% narrower than HSE06's, which may itself be too narrow."]}, "run_times": {"this_property": ["r²SCAN+rVV10 single point with electric field gradients (56 atoms, 80 k-points): 28 s on 16 vCPUs (Intel Xeon).", "r²SCAN+rVV10 single point (56 atoms, 80 k-points): 19 s on 16 vCPUs (AMD EPYC).", "Together these used 13 vCPU-minutes."]}}